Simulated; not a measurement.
{"formula": "CoRh2TeO8", "space_group": "Cmmm", "property": "magnetocrystalline anisotropy and orbital moments", "method": {"name": "r²SCAN with spin–orbit coupling, by second variation with a local stand-in for r²SCAN's exchange–correlation kernel in the spins' response", "program": "dft", "known_error": "On 20 ferromagnetic metals in our tests, given their measured structures and orders, it had the measured easy direction for 15 and the anisotropy constant within a factor of two for 10, but another order can reverse its sign."}, "notes": ["The finest k-mesh has 1,152 points, with 144 empty bands and a smearing of 0.1 eV.", "In the calculated order, spins are parallel out to 3.02 Å, and opposed in all of the Rh–Rh pairs at 3.14 Å and in none of the Co–Rh pairs at 3.55 Å. The real crystal's pattern can be another.", "An element's sites are numbered as they come in the structure.", "The remaining notes are on the crystal's structure and ground state.", "The magnetic orders were compared without spin–orbit coupling, which is strong on Rh, and can change which is lowest.", "r²SCAN+U can choose the wrong magnetic order, or give one to a crystal that really has none."], "caution": "Some of these results are doubtful; see the notes after them.", "structure": {"cell": {"a": 6.431, "b": 6.476, "c": 6.164}, "sites": [["Co", "2a", 0, 0, 0], ["Rh", "4l", 0, 0.5, 0.245], ["Te", "2d", 0, 0, 0.5], ["O", "4g", 0.3084, 0, 0], ["O", "4h", 0.3029, 0, 0.5], ["O", "8n", 0, 0.1911, 0.2572]], "relaxed_in": "r²SCAN+U (U = 2.3 eV on Co)", "starting_structure": "a calculated one from the Alexandria database"}, "values": {"anisotropy_constant_MJ_per_m3": null}, "ground_state": {"method": "r²SCAN+U", "program": "dft", "energy_above_hull_meV_per_atom": 55, "magnetic_order": "antiferromagnetic"}, "notes_on_the_results": {"notes": ["None of the figures below is given as a value, since it is an oxide or a halide that comes out as a metal, which is often false and then spoils the anisotropy.", "Spin–orbit coupling is added to the collinear state by second variation. In r²SCAN the spin moments within atomic spheres are Co ±2.80, Rh ±0.33, O1 ±0.31, O3 ±0.10 μB. This calculation leaves out the U, so its moments and gap differ from the ground state's. The magnetic atoms are taken to be those of Co and Rh.", "The easiest direction comes out as c. Spins along a cost 0.355 meV per magnetic atom more, and along b, the hardest, 0.387. The barrier between the first two is K = 1.33 MJ/m³, to within about 0.04 from the k-points and their smearing.", "Orbital moments within atomic spheres, in second variation, with the spins along c and then along a, and positive where parallel to the atom's spin: Co 0.092 and 0.073; Rh 0.029 and 0.004; O1 0.015 and 0.011; O3 0.003 and 0.000 μB.", "The remaining notes are on the crystal's structure and ground state.", "The crystal comes out as a metal with its U, which suits insulators: a U favours moments, and an order of charges or orbitals that would open a gap can be missed."]}, "run_times": {"this_property": ["r²SCAN single point with force-theorem magnetic anisotropy, 2 runs (24 atoms, 144 k-points, spin-polarised): 66 s and 4.0 min (1,152-point k-mesh for the non-self-consistent bands) on 16 vCPUs (AMD EPYC).", "pymatgen, Ewald sums of magnetic dipoles: 1 s on 4 vCPUs (AMD EPYC).", "Together these used 81 vCPU-minutes."]}}